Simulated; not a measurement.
{"formula": "MnCoGa", "space_group": "I4mm", "property": "relaxed structure and formation energy", "method": {"name": "r²SCAN", "program": "dft", "known_error": "On magnetic metals in our tests, it missed measured formation enthalpies by 0.08 eV per atom and volumes by 2% on average. Its competing phases and elements may have used any of our builds. Put on one zero, their energies agreed within 0.13 meV per atom in nine of ten, but about one magnetic run in fifty ended in another state."}, "notes": ["A learned potential took the relaxation's first steps, and DFT finished it. No distortion of lower symmetry was looked for, except any that an order of spins or orbitals brings, so the crystal may be unstable against one.", "The hull is built from a list of measured and predicted phases of these elements, in the same method. Most of those were relaxed by a learned potential and then loosely by DFT, which in a few left the potential's cell as it was.", "In our tests the cohesive energies of 22 transition metals missed by 0.4 eV per atom on average, and a compound carries its elements' errors in proportion.", "The states at the Fermi level are averaged over about 0.1 eV.", "The formation energy is relative to antiferromagnetic δ-Mn (lower in r²SCAN than its usual form), ferromagnetic fcc Co (lower in r²SCAN than its usual form) and α-Ga.", "Our list of phases has no other structure of this formula, so none was compared.", "r²SCAN puts the magnetic metals Cr, Fe and Co too low in energy beside many of their compounds, so one that has been made can seem unstable, most of all where that element is among its competing phases. In our tests, the formation energies of CoSb, Co₂P, Zr₂Co, HfCo₂, FeGe, FeSi and Cr₃Si lay about 0.1 to 0.2 eV per atom above measured ones, but those of Pt's alloys with Cr or Fe (CrPt₃, FePt, FePt₃ and Fe₃Pt) lay about as far below.", "r²SCAN can give a metal moments that are too large, or that the real one lacks, and can choose the wrong order.", "r²SCAN's large moments on Mn made several metals' volumes over 5% too large in our tests."], "values": {"formation_energy_eV_per_atom": -0.256, "energy_above_hull_meV_per_atom": 0, "cohesive_energy_eV_per_atom": 3.85, "band_gap_eV": 0.0, "states_at_fermi_level_per_eV_per_atom": 0.17, "unenhanced_sommerfeld_coefficient_mJ_per_K2_per_mol_of_atoms": 0.4, "density_g_per_cm3": 7.94, "volume_Å3_per_atom": 12.8, "magnetic_order": "ferromagnetic", "kind_of_order_is_decided_in_this_method": true, "net_moment_μB_per_formula_unit": 5.0, "dimensions_of_bonding": 3, "is_polar": true, "nearest_neighbours_Å": {"Co–Ga": 2.51, "Mn–Co": 2.53}, "neighbours": {"Mn": "5 Co (4 at 2.53 and 1 at 2.81 Å), 5 Ga at 2.63 Å and 4 Mn at 3.04 Å", "Co": "5 Ga (4 at 2.51 and 1 at 2.84 Å) and 5 Mn (4 at 2.53 and 1 at 2.81 Å)", "Ga": "5 Co (4 at 2.51 and 1 at 2.84 Å) and 5 Mn at 2.63 Å"}, "shortest_distances_of_other_pairs_Å": {"Co–Co": 3.04, "Ga–Ga": 3.04}, "lowest_mixture_of_other_formulas": [{"formula": "Mn2CoGa", "space_group": "Cmcm", "share_of_atoms": 0.571, "formation_energy_eV_per_atom": -0.277, "structure_is_from": "our own calculations"}, {"formula": "MnCo3Ga2", "space_group": "P-3m1", "share_of_atoms": 0.286, "formation_energy_eV_per_atom": -0.219, "structure_is_by_analogy": true}, {"formula": "CoGa2", "space_group": "P4/mmm", "share_of_atoms": 0.143, "formation_energy_eV_per_atom": -0.204, "structure_is_by_analogy": true}], "energy_above_that_mixture_meV_per_atom": -6}, "structure": {"cell": {"a": 3.045, "c": 8.286}, "sites": [["Mn", "2a", 0, 0, 0], ["Co", "2a", 0, 0, 0.3393], ["Ga", "2a", 0, 0, 0.6824]], "relaxed_in": "r²SCAN", "before_relaxation": {"source": "a calculated one from the Alexandria database", "space_group": "I4mm", "cell": {"a": 3.066, "c": 8.243}, "sites": [["Mn", "2a", 0, 0, 0], ["Co", "2a", 0, 0, 0.3397], ["Ga", "2a", 0, 0, 0.6785]]}}, "run_times": {"relaxation_and_ground_state": ["The learned potential PET-OMat, first guess at the structure, which DFT may not use (3 atoms): 6 s on 4 vCPUs (AMD EPYC).", "r²SCAN single point, 11 runs (spin-polarised): from 5 s (3 atoms, 243 k-points) to 27 s (6 atoms, 1,152 k-points) on 4 vCPUs, summing to 2.4 min.", "r²SCAN single point (12 atoms, 256 k-points, spin-polarised, light settings): 16 s on 16 vCPUs (AMD EPYC).", "r²SCAN relaxation, 2 runs (spin-polarised): 10 s (3 atoms, 972 k-points, 6 steps) and 14 s (6 atoms, 486 k-points, 7 steps) on 4 vCPUs.", "r²SCAN relaxation, 3 runs (spin-polarised): from 11 s (6 atoms, 560 k-points, 4 steps) to 29 s (3 atoms, 6,561 k-points, 6 steps) on 16 vCPUs (AMD EPYC), summing to 61 s.", "r²SCAN single point (3 atoms, 864 k-points, spin-polarised, light settings): 39 s on 4 vCPUs (AMD EPYC 9R45).", "r²SCAN single point with band energies, 3 runs (3 atoms, 6,561 k-points, spin-polarised): from 22 s (bands at 44 k-points) to 54 s (bands at 460 k-points) on 4 vCPUs, summing to 1.7 min.", "Together these used 41 vCPU-minutes."]}}